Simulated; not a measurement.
{"formula": "Fe4Ni15Al", "space_group": "P4/mmm", "property": "magnetic ground state among collinear orders", "method": {"name": "r²SCAN", "program": "dft", "known_error": "On metals of V to Ni other than oxides and halides in our tests, it told rightly whether a magnet has a net moment or is an antiferromagnet in 82 of 96, made strong magnets' net moments 14% too large on average, and gave moments to 13 of 22 that have no magnetic order. Its competing phases and elements may have used any of our builds. Put on one zero, their energies agreed within 0.13 meV per atom in nine of ten, but about one magnetic run in fifty ended in another state."}, "notes": ["The moments are spins alone, and a site's is that within a sphere whose radius is about 0.4 of its atom's shortest bond.", "A label such as Fe1 counts that element's sites, in the structure's order.", "Moments that are too large can reverse the polarisation's sign, as they do in iron.", "In our tests r²SCAN made most magnetic metals' net moments too large, a few by over half. A weak moment can be several times too large, and even a large one may not be real."], "caution": "Some of these results are doubtful; see the notes after them.", "structure": {"cell": {"a": 3.519, "c": 17.572}, "sites": [["Fe", "2g", 0, 0, 0.1999], ["Fe", "2g", 0, 0, 0.3999], ["Ni", "1c", 0.5, 0.5, 0], ["Ni", "2e", 0, 0.5, 0.5], ["Ni", "2h", 0.5, 0.5, 0.2008], ["Ni", "2h", 0.5, 0.5, 0.4002], ["Ni", "4i", 0, 0.5, 0.1017], ["Ni", "4i", 0, 0.5, 0.3004], ["Al", "1a", 0, 0, 0]], "relaxed_in": "r²SCAN", "starting_structure": "a calculated one from the Alexandria database"}, "values": {"magnetic_order": "ferromagnetic", "kind_of_order_is_decided_in_this_method": true, "net_moment_μB_per_formula_unit": 22.25, "magnetisation_T": 1.19, "site_moments_μB": {"Fe1": 3.19, "Fe2": 3.19, "Ni1": 0.45, "Ni2": 0.81, "Ni3": 0.78, "Ni4": 0.8, "Ni5": 0.62, "Ni6": 0.81, "Al": -0.04}, "spin_polarisation_at_fermi_level_percent": -49, "list_of_orders": [{"order": "parallel spins", "energy_meV_per_magnetic_atom": 0}, {"order": "spins opposed in none of the Fe1–Fe2 pairs at 3.51 Å, none of the Fe2–Fe2 pairs at 3.52 Å, none of the Fe1–Fe1 pairs at 3.52 Å and all at 7.01 Å", "energy_meV_per_magnetic_atom": 6.2}, {"order": "spins opposed in none of the Fe1–Fe2 pairs at 3.51 Å, 1/5 of the Fe2–Fe2 pairs at 3.52 Å, none of the Fe1–Fe1 pairs at 3.52 Å and none at 7.01 Å", "energy_meV_per_magnetic_atom": 25}, {"order": "spins opposed in all of the Fe1–Fe2 pairs at 3.51 Å, none of the Fe2–Fe2 pairs at 3.52 Å, none of the Fe1–Fe1 pairs at 3.52 Å and none at 7.01 Å", "energy_meV_per_magnetic_atom": 52}]}, "ground_state": {"method": "r²SCAN", "program": "dft", "energy_above_hull_meV_per_atom": 0}, "notes_on_the_results": {"notes": ["By their coarse meshes of k-points, the list's energies can be several meV off.", "The polarisation is averaged over about 0.1 eV, and is negative since it favours the minority spin.", "This is the lowest state found from 27 collinear starts. The list's distances and energies, per magnetic atom, are from rougher runs with fewer k-points, on the structure relaxed from parallel spins. With the two compared states relaxed and with the full k-points, the best other state lies 6.6 meV per magnetic atom higher. The list leaves out further states, from +33 up. The atoms that count as magnetic here are all of the Fe and 93% of the Ni."]}}